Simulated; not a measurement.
{"formula": "KLi3Ni4F12", "space_group": "Im-3", "property": "relaxed structure and formation energy", "method": {"name": "r²SCAN+U (U = 2.4 eV on Ni)", "program": "dft", "known_error": "On oxides and halides with a U in our tests, it missed measured formation enthalpies by 0.03 eV per atom and volumes by 1% on average. Its competing phases and elements may have used any of our builds. Put on one zero, their energies agreed within 0.13 meV per atom in nine of ten, but about one magnetic run in fifty ended in another state."}, "notes": ["A learned potential took the relaxation's first steps, and DFT finished it. No distortion of lower symmetry was looked for, except any that an order of spins or orbitals brings, so the crystal may be unstable against one.", "The hull is built from a list of measured and predicted phases of these elements, in the same method. Most of those were relaxed by a learned potential and then loosely by DFT, which in a few left the potential's cell as it was.", "The energies of the metals with a U, and of O₂, F₂ and Cl₂, each have a shift that is fitted to measured formation enthalpies.", "In our tests on fluorides of Cr and Co, the method favoured the metal's higher valence by about 0.2 eV per metal atom, which bears on the energy above the hull.", "The formation energy is relative to bcc K, bcc Li, Ni's fitted energy and F₂'s fitted energy.", "Our list of phases has no other structure of this formula, so none was compared.", "Its gap is called direct or indirect in the zone of the magnetic cell, which is twice as large as the crystal's primitive cell and folds its bands.", "In our tests on five chlorides and bromides, the gap in r²SCAN with a U was up to 1.5 eV too narrow. We have tested no fluoride, whose gap may be several eV too narrow.", "r²SCAN+U can choose the wrong magnetic order, or give one to a crystal that really has none."], "values": {"formation_energy_eV_per_atom": -2.636, "energy_above_hull_meV_per_atom": 26, "band_gap_eV": 5.18, "gap_is_direct": true, "least_direct_gap_eV": 5.18, "density_g_per_cm3": 4.05, "volume_Å3_per_atom": 10.71, "magnetic_order": "antiferromagnetic", "kind_of_order_is_decided_in_this_method": true, "net_moment_μB_per_formula_unit": 0.0, "dimensions_of_bonding": 3, "is_polar": false, "nearest_neighbours_Å": {"Li–F": 1.96, "Ni–F": 2.01, "K–F": 2.72}, "neighbours": {"K": "12 F at 2.72 Å [KF₁₂ icosahedron]", "Li": "4 F at 1.96 Å [LiF₄ square]", "Ni": "6 F at 2.01 Å [NiF₆ octahedron]", "F": "1 Li at 1.96 Å, 2 Ni at 2.01 Å and 1 K at 2.72 Å"}, "shortest_distances_of_other_pairs_Å": {"K–Ni": 3.26, "Li–Ni": 3.26, "K–Li": 3.77, "Li–Li": 3.77, "Ni–Ni": 3.77}, "lowest_mixture_of_other_formulas": [{"formula": "NiF2", "space_group": "P4_2/mnm", "share_of_atoms": 0.45, "formation_energy_eV_per_atom": -2.309, "structure_is_from": "the Materials Project"}, {"formula": "LiF", "space_group": "Fm-3m", "share_of_atoms": 0.3, "formation_energy_eV_per_atom": -3.182, "structure_is_from": "the Materials Project"}, {"formula": "KNiF3", "space_group": "Pm-3m", "share_of_atoms": 0.25, "formation_energy_eV_per_atom": -2.675, "structure_is_from": "the Materials Project"}], "energy_above_that_mixture_meV_per_atom": 26}, "structure": {"cell": {"a": 7.539}, "sites": [["K", "2a", 0, 0, 0], ["Li", "6b", 0, 0.5, 0.5], ["Ni", "8c", 0.25, 0.25, 0.25], ["F", "24g", 0, 0.1805, 0.3125]], "relaxed_in": "r²SCAN+U (U = 2.4 eV on Ni)", "before_relaxation": {"source": "a calculated one from the Alexandria database", "space_group": "Im-3", "cell": {"a": 7.632}, "sites": [["K", "2a", 0, 0, 0], ["Li", "6b", 0, 0.5, 0.5], ["Ni", "8c", 0.25, 0.25, 0.25], ["F", "24g", 0, 0.1816, 0.3117]]}}, "notes_on_the_results": {"notes": ["Through its 4 F, Li shares corners with 8 Ni. Through its 6 F, Ni shares corners with 6 Li and 6 Ni (Ni–F–Ni 139°). That count leaves out K.", "Occupations of the d shells' natural orbitals, out of 1 for each spin, with U = 2.4 eV on Ni: Ni, majority 1.00 × 5 and minority 1.00 × 3, 0.10 × 2."]}, "run_times": {"relaxation_and_ground_state": ["The learned potential PET-OMat, first guess at the structure, which DFT may not use (20 atoms): 12 s on 4 vCPUs (Intel Xeon).", "r²SCAN+U single point, 7 runs: from 9 s (20 atoms, 4×4×4 k-mesh, light settings) to 29 s (20 atoms, 6×6×6 k-mesh, spin-polarised) on 4 vCPUs (Intel Xeon), summing to 2.2 min.", "r²SCAN+U single point, 3 runs (spin-polarised): from 9 s (20 atoms, 4×4×4 k-mesh, light settings) to 22 s (40 atoms, 5×5×5 k-mesh) on 16 vCPUs (Intel Xeon), summing to 46 s.", "r²SCAN+U relaxation (20 atoms, 4×4×4 k-mesh, spin-polarised, 4 steps): 5 s on 16 vCPUs (AMD EPYC).", "r²SCAN+U single point with band energies, 2 runs (40 atoms, 5×5×5 k-mesh, spin-polarised): 17 s (bands at 2 k-points) and 39 s (bands at 15 k-points) on 16 vCPUs (Intel Xeon).", "Together these used 38 vCPU-minutes."]}}